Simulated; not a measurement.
{"formula": "Zr3Se", "space_group": "I-4", "property": "relaxed structure and formation energy", "method": {"name": "r²SCAN", "program": "dft", "known_error": "On compounds other than oxides and halides in our tests, it missed measured formation enthalpies by 0.06 eV per atom and volumes by 1.6% on average. Its competing phases and elements may have used one too. Put on one zero, their energies agreed within 0.13 meV per atom in nine of ten, but about one magnetic run in fifty ended in another state."}, "notes": ["A learned potential took the relaxation's first steps, and DFT finished it. No distortion of lower symmetry was looked for, except any that an order of spins or orbitals brings, so the crystal may be unstable against one.", "The hull is built from a list of measured and predicted phases of these elements, in the same method. Most of those were relaxed by a learned potential and then loosely by DFT, which in a few left the potential's cell as it was.", "In our tests the cohesive energies of 22 transition metals missed by 0.4 eV per atom on average, and a compound carries its elements' errors in proportion.", "The states at the Fermi level are averaged over about 0.1 eV.", "A label such as Zr1 counts that element's sites, in the structure's order.", "The formation energy is relative to ω-Zr (lower in r²SCAN than its usual form) and trigonal Se."], "structure": {"cell": {"a": 11.101, "c": 5.393}, "sites": [["Zr", "8g", 0.0228, 0.1374, 0.2281], ["Zr", "8g", 0.0844, 0.6041, 0.0242], ["Zr", "8g", 0.1807, 0.7171, 0.5022], ["Se", "8g", 0.0383, 0.2092, 0.7251]], "relaxed_in": "r²SCAN", "before_relaxation": {"source": "a calculated one from the Alexandria database", "space_group": "I-4", "cell": {"a": 11.112, "c": 5.416}, "sites": [["Zr", "8g", 0.0223, 0.1383, 0.2274], ["Zr", "8g", 0.0843, 0.6047, 0.0245], ["Zr", "8g", 0.1815, 0.7172, 0.5023], ["Se", "8g", 0.0373, 0.2093, 0.725]]}}, "values": {"formation_energy_eV_per_atom": -0.777, "energy_above_hull_meV_per_atom": 16, "cohesive_energy_eV_per_atom": 5.68, "band_gap_eV": 0.0, "states_at_fermi_level_per_eV_per_atom": 0.72, "unenhanced_sommerfeld_coefficient_mJ_per_K2_per_mol_of_atoms": 1.69, "density_g_per_cm3": 7.05, "volume_Å3_per_atom": 20.77, "magnetic_order": "none", "dimensions_of_bonding": 3, "is_polar": false, "nearest_neighbours_Å": {"Zr–Se": 2.76}, "neighbours": {"Zr1": "4 Se at 2.80 to 2.85 Å and 10 Zr at 3.09 to 3.66 Å", "Zr2": "2 Se at 2.76 and 2.96 Å and 12 Zr at 2.98 to 3.63 Å", "Zr3": "3 Se (1 at 2.76, 1 at 2.83 and 1 at 3.00 Å) and 10 Zr at 3.06 to 3.49 Å", "Se": "9 Zr at 2.76 to 3.00 Å"}, "lowest_mixture_of_other_formulas": [{"formula": "Zr2Se", "space_group": "Pnnm", "share_of_atoms": 0.75, "formation_energy_eV_per_atom": -1.058, "structure_is_from": "the Materials Project"}, {"formula": "Zr", "share_of_atoms": 0.25}], "energy_above_that_mixture_meV_per_atom": 16}, "notes_on_the_results": {"notes": ["Through its 4 Se, Zr1 shares edges with 7 Zr, and corners with 18 Zr (Zr–Se–Zr 69 to 146°). Through its 2 Se, Zr2 shares an edge with 1 Zr, and corners with 14 Zr (Zr–Se–Zr 69 to 146°). Through its 3 Se, Zr3 shares edges with 3 Zr, and corners with 18 Zr (Zr–Se–Zr 67 to 140°).", "Another structure of this formula, one from Alexandria in space group P4_2/n, lies 11 meV per atom below the crystal. That structure has a formation energy of −0.788 eV per atom and 20.6 Å³ per atom, and is listed with 32 atoms in its primitive cell. On its own mesh of k-points, that structure's gap is zero in r²SCAN.", "The relaxed crystal is itself among the listed phases, one built by analogy with a form of Zr₃Te.", "No lower state came from starting with parallel or opposed spins."]}, "run_times": {"relaxation_and_ground_state": ["The learned potential PET-MAD, first guess at the structure, which DFT may not use (16 atoms): 9 s on 4 vCPUs (AMD EPYC).", "r²SCAN single point, 2 runs (16 atoms): 29 s (160 k-points, light settings) and 41 s (24 k-points, spin-polarised) on 4 vCPUs (AMD EPYC).", "r²SCAN single point, 12 runs: from 15 s (16 atoms, 192 k-points, light settings) to 2.3 min (32 atoms, 96 k-points, spin-polarised, light settings) on 16 vCPUs (AMD EPYC), summing to 9.2 min.", "r²SCAN relaxation (16 atoms, 160 k-points, 6 steps): 33 s on 16 vCPUs (AMD EPYC).", "r²SCAN single point with band energies (16 atoms, 160 k-points, bands at 101 k-points): 31 s on 16 vCPUs (AMD EPYC).", "Together these used 2.8 vCPU-hours."]}}